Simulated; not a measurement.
{"material": "In₀.₀₆₂₅Ga₀.₉₃₇₅N/In₀.₂₅Ga₀.₇₅N on In₀.₀₆₂₅Ga₀.₉₃₇₅N(0001)", "family": "junctions of wurtzite nitrides and oxides", "design": {"substrate": "In0.0625Ga0.9375N", "face": "0001", "first": "In0.0625Ga0.9375N", "second": "In0.25Ga0.75N"}, "junction": "In₀.₀₆₂₅Ga₀.₉₃₇₅N/In₀.₂₅Ga₀.₇₅N on In₀.₀₆₂₅Ga₀.₉₃₇₅N(0001)", "substrate": "In0.0625Ga0.9375N", "face": "0001", "method": "VASP. Each layer is strained to the substrate's lattice and relaxed in r²SCAN+rVV10. Its band edges are HSE06's, plus the shift that spin–orbit coupling gives the valence edge in r²SCAN. A superlattice of the two, relaxed in r²SCAN, lines them up. An alloy's conduction edge is the centre of its lowest unfolded valley.", "check_against_measurements": {"summary": "Against ten measured wurtzite junctions, all with GaN or ZnO as one side, changes in the barrier for holes were worse than predicting none. That comes from ScAlN on GaN, which missed a second-hand value (Jin et al., 2020, as quoted by Lonergan et al., 2026) by 0.79 eV. Our DFT code gives the same barrier within 0.01, and the cause is unchecked. Scandium was left out of these rules after that was seen. The other nine missed by 0.07 on average, where their measured barriers average only 0.11 and none is over 0.25, so they miss the bar too. Of four barriers for electrons, two came out at about half the measured value, and one at over twice it. Larger barriers are unchecked, and the gaps weren't scored.", "properties": {"barrier for electrons": {"bar": "missed, with only four measured junctions against the six needed, which were 0.18 eV off on barriers that average 0.33", "least_change_taken_as_resolved": "0.35 eV"}, "barrier for holes": {"bar": "missed, with an error in a change of 0.25 eV, or 0.09 without one junction with scandium, where predicting no change has 0.17 and the bar is half of that", "least_change_taken_as_resolved": "0.35 eV"}}, "failed": {"barrier for holes, counting one junction with scandium, which was then left out of the family": "an error in a change of 0.25 eV, against a bar of 0.09 and 0.17 for predicting no change"}}, "limits": "The atoms are at rest and the interfaces abrupt. Each layer is taken as coherent and uniform, whether or not it could be grown so. This method's gaps are mostly too small, by up to about 0.3 eV in cubic III–V compounds, 0.5 in cubic II–VI ones and 0.9 in ZnO, so it can close a narrow gap that is really open. On this polar face the layers' polarisation gives them fields. The barriers are the steps at the interfaces, without those. An alloy's small cell can split its top valence bands without any strain, which lifts its valence edge. The small cell also mixes the valleys, so the conduction edge can lie 0.3 eV above the cell's lowest level, and is then uncertain by about 0.1. The line-up is the mean over two cuts of the alloy's cell, of which the first is shown.", "definition": "A barrier is the step in energy that a carrier meets in passing from the first layer into the second, as the mean of the superlattice's two interfaces. For electrons it is the second layer's conduction edge less the first's, and for holes the first layer's valence edge less the second's.", "barriers_eV": {"HSE06": {"electrons": -0.461, "holes": -0.179}, "HSE06 with spin–orbit coupling": {"electrons": -0.461, "holes": -0.183}}, "alignment_as_calculated": "of type I, with both carriers in the second layer, though its smaller barrier is near enough to zero for the method's error to change the type", "fields_along_0001_in_the_superlattices_layers_MV_per_cm": [2.1, -1.8], "first_layer": {"material": "In0.0625Ga0.9375N", "cell": "one special quasirandom structure of 32 atoms", "unstrained_a_by_Vegards_law_A": 3.204, "mean_strain_in_plane_percent": 0.0, "strain_along_growth_axis_percent": 0.06, "mean_tensile_stress_in_plane_GPa": -0.0, "mean_bond_lengths_A": {"Ga–N": 1.952, "In–N": 2.095}, "band_gap_eV": {"HSE06": 2.933, "HSE06 with spin–orbit coupling": 2.942}, "HSE06_valleys_above_conduction_edge_eV": {"Γ": [0.0], "U": [2.31, 2.31, 2.31], "M": [3.29, 3.29, 3.29], "K": [3.3]}, "r2SCAN_splitting_of_top_two_valence_bands_by_strain_and_the_cells_low_symmetry_eV": 0.007, "structure_before_relaxing": {"cell_A": [[6.408, 0.0, 0.0], [-3.204, 5.549, 0.0], [0.0, 0.0, 10.428]], "symbols": ["In", "N", "Ga", "N", "Ga", "N", "Ga", "N", "Ga", "N", "Ga", "N", "Ga", "N", "Ga", "N", "Ga", "N", "Ga", "N", "Ga", "N", "Ga", "N", "Ga", "N", "Ga", "N", "Ga", "N", "Ga", "N"], "positions_A": [[0.0, 1.85, 1.304], [0.0, 1.85, 3.259], [1.602, 0.925, 3.91], [1.602, 0.925, 0.652], [0.0, 1.85, 6.518], [0.0, 1.85, 8.473], [1.602, 0.925, 9.124], [1.602, 0.925, 5.866], [-1.602, 4.625, 1.304], [-1.602, 4.625, 3.259], [0.0, 3.7, 3.91], [0.0, 3.7, 0.652], [-1.602, 4.625, 6.518], [-1.602, 4.625, 8.473], [0.0, 3.7, 9.124], [0.0, 3.7, 5.866], [3.204, 1.85, 1.304], [3.204, 1.85, 3.259], [4.806, 0.925, 3.91], [4.806, 0.925, 0.652], [3.204, 1.85, 6.518], [3.204, 1.85, 8.473], [4.806, 0.925, 9.124], [4.806, 0.925, 5.866], [1.602, 4.625, 1.304], [1.602, 4.625, 3.259], [3.204, 3.7, 3.91], [3.204, 3.7, 0.652], [1.602, 4.625, 6.518], [1.602, 4.625, 8.473], [3.204, 3.7, 9.124], [3.204, 3.7, 5.866]]}, "structure_after_relaxing": {"cell_A": [[6.408, 0.0, 0.0], [-3.204, 5.549, 0.0], [0.0, 0.0, 10.434]], "symbols": ["In", "N", "Ga", "N", "Ga", "N", "Ga", "N", "Ga", "N", "Ga", "N", "Ga", "N", "Ga", "N", "Ga", "N", "Ga", "N", "Ga", "N", "Ga", "N", "Ga", "N", "Ga", "N", "Ga", "N", "Ga", "N"], "positions_A": [[-0.0, 1.85, 1.316], [0.0, 1.85, 3.433], [1.617, 0.916, 3.949], [1.697, 0.87, 0.594], [0.0, 1.85, 6.517], [0.0, 1.85, 8.486], [1.617, 0.916, 9.091], [1.61, 0.92, 5.899], [-1.593, 4.63, 1.291], [-1.598, 4.627, 3.263], [-0.0, 3.718, 3.949], [0.0, 3.809, 0.594], [-1.609, 4.62, 6.519], [-1.613, 4.618, 8.465], [-0.0, 3.717, 9.091], [-0.0, 3.709, 5.899], [3.204, 1.839, 1.291], [3.204, 1.845, 3.263], [4.791, 0.916, 3.949], [4.711, 0.87, 0.594], [3.204, 1.858, 6.519], [3.204, 1.862, 8.465], [4.791, 0.916, 9.091], [4.798, 0.92, 5.899], [1.593, 4.63, 1.291], [1.598, 4.627, 3.263], [3.204, 3.7, 3.898], [3.204, 3.7, 0.663], [1.609, 4.62, 6.519], [1.613, 4.618, 8.465], [3.204, 3.7, 9.128], [3.204, 3.7, 5.857]]}}, "second_layer": {"material": "In0.25Ga0.75N", "cell": "one special quasirandom structure of 32 atoms", "unstrained_a_by_Vegards_law_A": 3.272, "mean_strain_in_plane_percent": -2.08, "strain_along_growth_axis_percent": 1.37, "mean_tensile_stress_in_plane_GPa": -8.4, "mean_bond_lengths_A": {"Ga–N": 1.947, "In–N": 2.096}, "band_gap_eV": {"HSE06": 2.294, "HSE06 with spin–orbit coupling": 2.298}, "HSE06_valleys_above_conduction_edge_eV": {"Γ": [0.0], "U": [2.5, 2.51, 2.53], "K": [3.42], "M": [3.76, 3.76, 3.75]}, "r2SCAN_splitting_of_top_two_valence_bands_by_strain_and_the_cells_low_symmetry_eV": 0.058, "structure_before_relaxing": {"cell_A": [[6.408, 0.0, 0.0], [-3.204, 5.549, 0.0], [0.0, 0.0, 10.763]], "symbols": ["In", "N", "Ga", "N", "Ga", "N", "Ga", "N", "Ga", "N", "In", "N", "Ga", "N", "Ga", "N", "Ga", "N", "Ga", "N", "In", "N", "Ga", "N", "Ga", "N", "Ga", "N", "In", "N", "Ga", "N"], "positions_A": [[0.0, 1.85, 1.345], [0.0, 1.85, 3.363], [1.602, 0.925, 4.036], [1.602, 0.925, 0.673], [0.0, 1.85, 6.727], [0.0, 1.85, 8.745], [1.602, 0.925, 9.417], [1.602, 0.925, 6.054], [-1.602, 4.625, 1.345], [-1.602, 4.625, 3.363], [0.0, 3.7, 4.036], [0.0, 3.7, 0.673], [-1.602, 4.625, 6.727], [-1.602, 4.625, 8.745], [0.0, 3.7, 9.417], [0.0, 3.7, 6.054], [3.204, 1.85, 1.345], [3.204, 1.85, 3.363], [4.806, 0.925, 4.036], [4.806, 0.925, 0.673], [3.204, 1.85, 6.727], [3.204, 1.85, 8.745], [4.806, 0.925, 9.417], [4.806, 0.925, 6.054], [1.602, 4.625, 1.345], [1.602, 4.625, 3.363], [3.204, 3.7, 4.036], [3.204, 3.7, 0.673], [1.602, 4.625, 6.727], [1.602, 4.625, 8.745], [3.204, 3.7, 9.417], [3.204, 3.7, 6.054]]}, "structure_after_relaxing": {"cell_A": [[6.408, 0.0, 0.0], [-3.204, 5.549, 0.0], [0.0, 0.0, 10.774]], "symbols": ["In", "N", "Ga", "N", "Ga", "N", "Ga", "N", "Ga", "N", "In", "N", "Ga", "N", "Ga", "N", "Ga", "N", "Ga", "N", "In", "N", "Ga", "N", "Ga", "N", "Ga", "N", "In", "N", "Ga", "N"], "positions_A": [[0.011, 1.849, 1.351], [0.015, 1.762, 3.44], [1.596, 0.902, 4.047], [1.695, 0.872, 0.593], [-0.005, 1.817, 6.761], [-0.012, 1.83, 8.769], [1.601, 0.907, 9.435], [1.519, 0.86, 6.02], [-1.602, 4.642, 1.313], [-1.675, 4.691, 3.251], [-0.01, 3.732, 4.104], [-0.014, 3.807, 0.606], [-1.629, 4.623, 6.766], [-1.635, 4.617, 8.749], [-0.026, 3.702, 9.428], [-0.083, 3.648, 6.216], [3.193, 1.833, 1.348], [3.195, 1.839, 3.343], [4.816, 0.919, 4.003], [4.709, 0.886, 0.642], [3.213, 1.865, 6.749], [3.202, 1.861, 8.879], [4.793, 0.926, 9.492], [4.902, 0.968, 5.935], [1.593, 4.635, 1.307], [1.679, 4.677, 3.264], [3.218, 3.72, 3.939], [3.207, 3.691, 0.704], [1.657, 4.632, 6.814], [1.614, 4.619, 8.929], [3.214, 3.696, 9.527], [3.314, 3.761, 5.88]]}}, "superlattice_before_relaxing": {"cell_A": [[6.408, 0.0, 0.0], [-3.204, 5.549, 0.0], [0.0, 0.0, 31.811]], "symbols": ["In", "N", "Ga", "N", "Ga", "N", "Ga", "N", "Ga", "N", "Ga", "N", "Ga", "N", "Ga", "N", "Ga", "N", "Ga", "N", "Ga", "N", "Ga", "N", "Ga", "N", "Ga", "N", "Ga", "N", "Ga", "N", "In", "N", "Ga", "N", "Ga", "N", "Ga", "N", "Ga", "N", "Ga", "N", "Ga", "N", "Ga", "N", "In", "N", "Ga", "N", "Ga", "N", "Ga", "N", "Ga", "N", "In", "N", "Ga", "N", "Ga", "N", "Ga", "N", "Ga", "N", "In", "N", "Ga", "N", "Ga", "N", "Ga", "N", "In", "N", "Ga", "N", "In", "N", "Ga", "N", "Ga", "N", "In", "N", "Ga", "N", "Ga", "N", "Ga", "N", "Ga", "N"], "positions_A": [[-0.0, 1.85, 1.316], [0.0, 1.85, 3.433], [1.617, 0.916, 3.949], [1.697, 0.87, 0.594], [0.0, 1.85, 6.517], [0.0, 1.85, 8.486], [1.617, 0.916, 9.091], [1.61, 0.92, 5.899], [-1.593, 4.63, 1.291], [-1.598, 4.627, 3.263], [-0.0, 3.718, 3.949], [0.0, 3.809, 0.594], [-1.609, 4.62, 6.519], [-1.613, 4.618, 8.465], [-0.0, 3.717, 9.091], [0.0, 3.709, 5.899], [3.204, 1.839, 1.291], [3.204, 1.845, 3.263], [4.791, 0.916, 3.949], [4.711, 0.87, 0.594], [3.204, 1.858, 6.519], [3.204, 1.862, 8.465], [4.791, 0.916, 9.091], [4.798, 0.92, 5.899], [1.593, 4.63, 1.291], [1.598, 4.627, 3.263], [3.204, 3.7, 3.898], [3.204, 3.7, 0.663], [1.609, 4.62, 6.519], [1.613, 4.618, 8.465], [3.204, 3.7, 9.128], [3.204, 3.7, 5.857], [-0.0, 1.85, 11.75], [0.0, 1.85, 13.867], [1.617, 0.916, 14.383], [1.697, 0.87, 11.028], [-1.593, 4.63, 11.725], [-1.598, 4.627, 13.697], [-0.0, 3.718, 14.383], [0.0, 3.809, 11.028], [3.204, 1.839, 11.725], [3.204, 1.845, 13.697], [4.791, 0.916, 14.383], [4.711, 0.87, 11.028], [1.593, 4.63, 11.725], [1.598, 4.627, 13.697], [3.204, 3.7, 14.332], [3.204, 3.7, 11.097], [0.011, 1.849, 17.002], [0.015, 1.762, 19.091], [1.596, 0.902, 19.698], [1.695, 0.872, 16.244], [-0.005, 1.817, 22.412], [-0.012, 1.83, 24.42], [1.601, 0.907, 25.086], [1.519, 0.86, 21.671], [-1.602, 4.642, 16.964], [-1.675, 4.691, 18.902], [-0.01, 3.732, 19.755], [-0.014, 3.807, 16.257], [-1.629, 4.623, 22.416], [-1.635, 4.617, 24.4], [-0.026, 3.702, 25.079], [-0.083, 3.648, 21.867], [3.193, 1.833, 16.998], [3.195, 1.839, 18.994], [4.816, 0.919, 19.654], [4.709, 0.886, 16.293], [3.213, 1.865, 22.4], [3.202, 1.861, 24.53], [4.793, 0.926, 25.143], [4.902, 0.968, 21.586], [1.593, 4.635, 16.958], [1.679, 4.677, 18.915], [3.218, 3.72, 19.59], [3.207, 3.691, 16.355], [1.657, 4.632, 22.465], [1.614, 4.619, 24.58], [3.214, 3.696, 25.178], [3.314, 3.761, 21.531], [0.011, 1.849, 27.776], [0.015, 1.762, 29.865], [1.596, 0.902, 30.472], [1.695, 0.872, 27.017], [-1.602, 4.642, 27.737], [-1.675, 4.691, 29.675], [-0.01, 3.732, 30.528], [-0.014, 3.807, 27.03], [3.193, 1.833, 27.772], [3.195, 1.839, 29.767], [4.816, 0.919, 30.428], [4.709, 0.886, 27.066], [1.593, 4.635, 27.732], [1.679, 4.677, 29.689], [3.218, 3.72, 30.364], [3.207, 3.691, 27.129]]}, "superlattice_after_relaxing": {"cell_A": [[6.408, 0.0, 0.0], [-3.204, 5.549, 0.0], [0.0, 0.0, 31.811]], "symbols": ["In", "N", "Ga", "N", "Ga", "N", "Ga", "N", "Ga", "N", "Ga", "N", "Ga", "N", "Ga", "N", "Ga", "N", "Ga", "N", "Ga", "N", "Ga", "N", "Ga", "N", "Ga", "N", "Ga", "N", "Ga", "N", "In", "N", "Ga", "N", "Ga", "N", "Ga", "N", "Ga", "N", "Ga", "N", "Ga", "N", "Ga", "N", "In", "N", "Ga", "N", "Ga", "N", "Ga", "N", "Ga", "N", "In", "N", "Ga", "N", "Ga", "N", "Ga", "N", "Ga", "N", "In", "N", "Ga", "N", "Ga", "N", "Ga", "N", "In", "N", "Ga", "N", "In", "N", "Ga", "N", "Ga", "N", "In", "N", "Ga", "N", "Ga", "N", "Ga", "N", "Ga", "N"], "positions_A": [[-0.01, 1.791, 1.307], [-0.003, 1.844, 3.426], [1.615, 0.921, 3.952], [1.702, 0.84, 0.56], [0.001, 1.857, 6.515], [0.004, 1.858, 8.482], [1.618, 0.925, 9.097], [1.612, 0.927, 5.897], [-1.621, 4.619, 1.317], [-1.617, 4.632, 3.277], [-0.003, 3.717, 3.932], [-0.008, 3.791, 0.753], [-1.605, 4.625, 6.517], [-1.606, 4.627, 8.461], [0.004, 3.723, 9.096], [0.0, 3.713, 5.886], [3.196, 1.83, 1.262], [3.201, 1.848, 3.242], [4.787, 0.921, 3.953], [4.688, 0.839, 0.552], [3.204, 1.861, 6.529], [3.207, 1.867, 8.469], [4.798, 0.924, 9.096], [4.796, 0.927, 5.898], [1.605, 4.62, 1.316], [1.609, 4.632, 3.277], [3.201, 3.695, 3.915], [3.195, 3.689, 0.593], [1.606, 4.625, 6.517], [1.613, 4.627, 8.461], [3.208, 3.71, 9.12], [3.204, 3.7, 5.866], [0.006, 1.862, 11.776], [0.007, 1.865, 13.901], [1.649, 0.921, 14.364], [1.698, 0.883, 11.031], [-1.59, 4.638, 11.72], [-1.598, 4.633, 13.685], [0.009, 3.754, 14.382], [0.007, 3.816, 11.03], [3.212, 1.856, 11.713], [3.214, 1.869, 13.674], [4.776, 0.92, 14.375], [4.723, 0.882, 11.03], [1.604, 4.638, 11.72], [1.615, 4.635, 13.686], [3.212, 3.708, 14.351], [3.211, 3.712, 11.081], [0.014, 1.853, 16.975], [0.02, 1.765, 19.077], [1.598, 0.909, 19.692], [1.727, 0.882, 16.286], [-0.003, 1.818, 22.408], [-0.015, 1.824, 24.419], [1.593, 0.9, 25.085], [1.518, 0.859, 21.669], [-1.598, 4.651, 16.977], [-1.675, 4.692, 18.915], [-0.005, 3.731, 19.745], [0.012, 3.837, 16.315], [-1.625, 4.623, 22.413], [-1.634, 4.612, 24.399], [-0.031, 3.691, 25.079], [-0.083, 3.647, 21.861], [3.21, 1.852, 17.019], [3.206, 1.849, 19.011], [4.827, 0.928, 19.662], [4.703, 0.881, 16.302], [3.211, 1.859, 22.399], [3.196, 1.85, 24.529], [4.791, 0.919, 25.133], [4.904, 0.97, 21.593], [1.618, 4.646, 16.994], [1.694, 4.683, 18.943], [3.227, 3.724, 19.613], [3.213, 3.702, 16.33], [1.652, 4.632, 22.46], [1.606, 4.611, 24.577], [3.21, 3.689, 25.158], [3.315, 3.759, 21.549], [-0.003, 1.831, 27.795], [-0.01, 1.74, 29.905], [1.618, 0.893, 30.431], [1.681, 0.862, 27.023], [-1.621, 4.626, 27.729], [-1.712, 4.671, 29.672], [-0.01, 3.747, 30.467], [-0.024, 3.789, 27.038], [3.188, 1.831, 27.746], [3.189, 1.846, 29.732], [4.767, 0.891, 30.419], [4.704, 0.876, 27.057], [1.593, 4.622, 27.706], [1.687, 4.668, 29.658], [3.19, 3.702, 30.395], [3.2, 3.681, 27.104]]}, "run_times": ["r²SCAN+rVV10 relaxation of a strained layer in VASP, 2 runs (32 atoms): 2,379 to 2,395 s each on 16 vCPUs (AMD EPYC, Intel Xeon).", "r²SCAN and HSE06 levels of a strained layer in VASP, 2 runs (32 atoms): 5,215 to 5,351 s each on 16 vCPUs (AMD EPYC, Intel Xeon).", "r²SCAN levels of a strained layer, without and with spin–orbit coupling, in VASP, 2 runs (32 atoms): 1,327 to 2,832 s each on 16 vCPUs (Intel Xeon).", "r²SCAN relaxation of the superlattice in VASP, 2 runs (96 atoms): 3,105 to 3,124 s each on 60 vCPUs (Intel Xeon)."]}